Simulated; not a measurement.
{"formula": "BaHfSi3O9", "space_group": "P-6c2", "property": "surface energy and band edges", "of": {"face": "(1 0 -1 0)", "terminations": ["HfO2, with O at 0.56 Å beneath it as cut", "2 O, with Ba at 0.51 Å beneath it as cut"]}, "method": {"name": "r²SCAN on a slab", "program": "dft"}, "notes": ["The slab's two sides differ, so its energy and stress are their means, and any pair of numbers is in the order of the terminations.", "The slab is bare and stoichiometric. A learned potential (PET-OMat) chose its cut.", "The values leave out spin–orbit coupling.", "The remaining notes are on the crystal's structure and ground state.", "The gap in r²SCAN is typically 20 to 30% too narrow, by our tests."], "caution": "Some of these results are doubtful; see the notes after them.", "values": {"mean_surface_energy_J_per_m2": null, "ionisation_energy_eV": null, "electron_affinity_eV": null}, "structure": {"cell": {"a": 6.772, "c": 10.021}, "sites": [["Ba", "2a", 0, 0, 0], ["Hf", "2c", "1/3", "2/3", 0], ["Si", "6k", 0.4443, 0.0529, 0.25], ["O", "6k", 0.4202, 0.2827, 0.25], ["O", "12l", 0.0869, 0.4081, 0.1165]], "relaxed_in": "r²SCAN", "starting_structure": "a calculated one from the Materials Project", "slab": {"atoms": 84, "thickness_A": 17.6, "surface_cell": {"a": 6.77, "b": 10.02, "gamma": 90.0}}}, "ground_state": {"method": "r²SCAN", "program": "dft", "energy_above_hull_meV_per_atom": 0, "magnetic_order": "none"}, "notes_on_the_results": {"notes": ["As cut, the slab has an electric field inside, from a polar cut or from charge that passes between its sides, and it wasn't relaxed. Another termination of this face needn't have one. Such a field tilts a slab's levels, and makes its energy depend on its thickness. So its figures are unreliable, and none is given as a value.", "The cut breaks 5.9 Ba–O (2.78 Å) and 5.9 Hf–O (2.07 Å) bonds per nm², besides 2.9 Ba–O (3.55 Å) contacts, for the two new faces together."], "on_the_method": {"known_error": "None applies, since it gives no value."}}, "run_times": {"this_property": ["The learned potential PET-OMat, first guess at the structure, which DFT may not use (28 atoms): 8 s on 4 vCPUs (AMD EPYC).", "The learned potential PET-OMat, screening and relaxations of candidate slabs, 6 runs: from 3.0 min (at most 128 atoms, 1 face) to 9.8 min (at most 128 atoms, 9 faces) on 16 vCPUs, summing to 37 min.", "r²SCAN single point, 21 runs: from 26 s (56 atoms, 6 k-points, cell with vacuum) to 16 min (140 atoms, 32 k-points, cell with vacuum) on 16 vCPUs (AMD EPYC), summing to 67 min.", "r²SCAN single point, 7 runs: from 23 s (28 atoms, 30 k-points) to 4.7 min (28 atoms, 576 k-points) on 4 vCPUs, summing to 10 min.", "r²SCAN relaxation in a fixed cell, 7 runs (cell with vacuum): from 75 s (112 atoms, 4 k-points, 8 steps) to 5.0 min (168 atoms, 8 k-points, 7 steps) on 16 vCPUs (AMD EPYC), summing to 21 min.", "r²SCAN single point with band energies, 3 runs (cell with vacuum): from 4.2 min (84 atoms, 48 k-points, bands at 14 k-points) to 8.1 min (168 atoms, 15 k-points, bands at 14 k-points) on 16 vCPUs (AMD EPYC), summing to 17 min.", "r²SCAN single point with band energies (28 atoms, 18 k-points, bands at 1 k-point): 13 s on 4 vCPUs (AMD EPYC).", "HSE06 single point with band energies (28 atoms, 18 k-points, bands at 1 k-point): 29 s on 16 vCPUs (AMD EPYC).", "HSE06 single point (56 atoms, 6 k-points, cell with vacuum): 33 min on 16 vCPUs (AMD EPYC).", "HSE06 single point, 2 runs (112 atoms, cell with vacuum): 43 min (4 k-points) and 2.6 h (6 k-points) on 32 vCPUs (AMD EPYC).", "Together these used 153 vCPU-hours.", "These runs were for 7 cuts of its faces together."]}}